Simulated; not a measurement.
{"formula": "C8H12O4S", "space_group": "P2_1", "property": "Bader charges", "method": {"name": "r²SCAN+rVV10, with Bader's analysis of the density", "program": "our DFT code", "known_error": "In our tests on over 100 crystals, our DFT code's and VASP's mean charges of an element differed by 0.01 e in the median, and by about 0.3 e at most, in perchlorates, where our DFT code's match a calculation with all the electrons."}, "notes": ["Sites are numbered by element in the order of the structure's list, and are given only where an element's atoms differ by 0.05 e or more.", "A Bader charge is not an oxidation state: in a salt it's usually smaller, and in an alloy it also counts how the atoms share the space.", "Our own script averages the atoms' charges, and gives any maximum of the density on a bond between two like atoms of a non-metal or metalloid to those atoms.", "The remaining notes are on the crystal's structure and ground state.", "In a crystal of molecules, the gap in r²SCAN+rVV10 was typically 35 to 45% narrower than by G₀W₀ in our tests."], "structure": {"cell": {"a": 6.436, "b": 9.194, "c": 7.746, "beta": 105.57}, "sites": [["C", "2a", 0.0737, 0.003, 0.1495], ["C", "2a", 0.0924, 0.9002, 0.0004], ["C", "2a", 0.0992, 0.9248, 0.3297], ["C", "2a", 0.2549, 0.2215, 0.4634], ["C", "2a", 0.3522, 0.1036, 0.3726], ["C", "2a", 0.3904, 0, 0.8688], ["C", "2a", 0.4079, 0.6207, 0.5995], ["C", "2a", 0.458, 0.8862, 0.0128], ["H", "2a", 0.0211, 0.4615, 0.6038], ["H", "2a", 0.0394, 0.3217, 0.0289], ["H", "2a", 0.0809, 0.5599, 0.8945], ["H", "2a", 0.0889, 0.8069, 0.3159], ["H", "2a", 0.0814, 0.2057, 0.4399], ["H", "2a", 0.2807, 0.3273, 0.4091], ["H", "2a", 0.3309, 0.2239, 0.6074], ["H", "2a", 0.326, 0.6153, 0.4566], ["H", "2a", 0.3489, 0.5338, 0.6693], ["H", "2a", 0.3719, 0.7264, 0.6487], ["H", "2a", 0.4578, 0.9733, 0.7575], ["H", "2a", 0.4498, 0.1059, 0.9234], ["O", "2a", 0.2489, 0.1033, 0.1834], ["O", "2a", 0.2917, 0.822, 0.0587], ["O", "2a", 0.3113, 0.9624, 0.431], ["O", "2a", 0.3588, 0.3489, 0.9187], ["S", "2a", 0.1003, -0.006, 0.7939]], "relaxed_in": "r²SCAN+rVV10", "starting_structure": "a measured one from the Crystallography Open Database"}, "values": {"mean_charges_e": {"C": 0.48, "H": 0.06, "O": -1.14, "S": 0.02}, "charges_of_unlike_sites_e": {"C1": 0.52, "C2": 0.38, "C3": 0.49, "C4": -0.03, "C5": 0.98, "C6": -0.12, "C7": -0.02, "C8": 1.65, "H1": 0.03, "H2": 0.14, "H3": 0.05, "H4": 0.06, "H5": 0.01, "H6": 0.03, "H7": 0.05, "H8": 0.02, "H9": 0.04, "H10": 0.03, "H11": 0.1, "H12": 0.13, "O1": -1.1, "O2": -1.13, "O3": -1.11, "O4": -1.23}, "mean_basin_volumes_Å3": {"C": 7.3, "H": 6.4, "O": 14.4, "S": 26.7}}, "ground_state": {"method": "r²SCAN+rVV10", "program": "our DFT code", "energy_above_hull_meV_per_atom": 197, "magnetic_order": "none"}, "notes_on_the_results": {"notes": ["The remaining notes are on the crystal's structure and ground state.", "Its volume ends 6% smaller than in the measured structure from which it began. The calculation leaves out thermal and zero-point expansion."]}, "run_times": {"this_property": ["Our DFT code, r²SCAN+rVV10 single point with Bader charges (50 atoms, 80 k-points): 31 s on 16 vCPUs (AMD EPYC)."]}}